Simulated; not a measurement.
{"material": "WB on ZnSe(001)", "family": "metallic compounds on III–V and II–VI semiconductors", "design": {"semiconductor": "ZnSe", "face": "(001)", "contact": "WB"}, "name": "WB on ZnSe(001)", "semiconductor": "ZnSe", "semiconductor_face": "(001)", "contact": "WB", "contact_structure": "relaxed from COD 9008954", "contact_space_group": "I4_1/amd", "spin": "none, so any magnetic order is left out", "terminating_element": null, "segregated_element": null, "method": "Periodic cells of alternating semiconductor and contact, each with two interfaces and its own orientation of the contact, which takes the strain. The learned potential PET-MAD chose each cell's endings and arrangement. Our DFT code then relaxed all but the semiconductor's middle in r²SCAN (PAW, 480 eV). A barrier joins r²SCAN's Fermi level to the bulk's HSE06 band edges through the electrostatic potential in that middle, with spin–orbit coupling in the valence edge. It and the interface energy are means of the cell's two interfaces. The interface energy is against the bulk semiconductor and the strained contact, whose strain energy is the learned potential's, at the chemical potentials given, which are in the middle of any range that is left free, and against the pure element for any added atoms. That with no reservoir has each cell at the potentials that favour it least, of those that the two crystals allow. A relaxation has settled once its forces are under 0.12 eV/Å and the next step promises under 0.03 eV, or once they are under 0.35 eV/Å and two steps have gained under 0.03 eV.", "check_against_measurements": {"summary": "This method failed its comparison with measurements on such contacts. Against 47 published barriers of cleanly laid contacts on III–V crystals, nearly all pure metals and two on an antimony-covered face, it was 0.30 eV off (root mean square), and 0.19 eV too low on average. The difference between two contacts on one crystal was 0.22 eV off, which is worse than the 0.17 eV of predicting none, though the difference between two semiconductors under one metal did beat that. These compounds, the ordered alloys and interface energies are unchecked. So these values are this method's, and aren't known to be a real contact's.", "properties": {}}, "notes": ["with one cell, the barrier is that of the arrangement found, and another search could give a different one", "every interface is clean and at 0 K; the search lets the outer 3 to 4 Å of each crystal mix, which for a reactive metal can take up most or all of the contact, as that may be only 11 Å thick", "the search is short and can miss the lowest arrangement, and the barriers have no image lowering or band bending", "the k-mesh is shifted to leave out the zone's centre, so states at a band's very edge aren't sampled; a negative barrier means that the Fermi level lies in the band, and its size is rough", "VASP supplied the band edges' small steps from the k-mesh to the true extrema, and the spin–orbit shift", "the comparison with measurements above has no II–VI crystal; in a separate one, electron barriers on ZnS, ZnTe and CdTe were nearly 0.4 eV too low"], "caution": "Some of these results are doubtful; see the notes after them.", "electron_barrier_eV": 1.78, "hole_barrier_eV": 0.51, "hse06_band_gap_eV": 2.29, "interface_energy_J_per_m2": 2.13, "interface_energy_with_no_reservoir_J_per_m2": 2.81, "values_are": "means over the cells", "cells_without_a_result": 0, "barrier_standard_error_eV": 0.2, "barrier_standard_error_is": "from the difference between a cell's two interfaces", "chemical_potentials_against_the_elements_eV": {"Zn": -0.85, "Se": -0.85, "W": -0.38, "B": -0.38}, "cells": [{"contact_face": "(001)", "contact_strains_percent": [1.2, 1.2], "area_angstrom2": 80.3, "formula": "B64Se47W64Zn39", "electron_barrier_eV": 1.78, "hole_barrier_eV": 0.51, "interface_energy_J_per_m2": 2.13, "rough_electron_barriers_at_the_semiconductors_upper_and_lower_faces_from_the_field_in_its_middle_eV": [1.58, 1.97], "k_mesh": [4, 4, 1], "largest_force_eV_per_angstrom": 0.081, "relaxation_settled": true, "thickest_mixed_layer_angstrom": 0.0, "contact_atoms": 128, "contact_atoms_over_3.6_angstrom_from_the_semiconductors": 96, "structure_from_the_learned_potential": {"lattice_angstrom": [[4.007, 8.015, 0.0], [-8.015, 4.007, 0.0], [-1.376, 5.714, 41.8]], "species": ["W", "W", "W", "W", "W", "W", "W", "W", "B", "B", "B", "B", "B", "B", "B", "B", "B", "B", "B", "B", "B", "B", "B", "B", "W", "W", "W", "W", "W", "W", "W", "W", "Se", "Se", "Se", "Se", "Se", "Se", "Zn", "Zn", "Zn", "Zn", "Se", "Se", "Se", "Se", "Se", "Zn", "Zn", "Zn", "Zn", "Zn", "Se", "Se", "Se", "Se", "Se", "Zn", "Zn", "Zn", "Zn", "Zn", "Se", "Se", "Se", "Se", "Se", "Zn", "Zn", "Zn", "Zn", "Zn", "Se", "Se", "Se", "Se", "Se", "Zn", "Zn", "Zn", "Zn", "Zn", "Se", "Se", "Se", "Se", "Se", "Zn", "Zn", "Zn", "Zn", "Zn", "Se", "Se", "Se", "Se", "Se", "Zn", "Zn", "Zn", "Zn", "Zn", "Se", "Se", "Se", "Se", "Se", "Zn", "Zn", "Zn", "Zn", "Zn", "Se", "Se", "Se", "Se", "Se", "Se", "W", "W", "W", "W", "W", "W", "W", "W", "B", "B", "B", "B", "B", "B", "B", "B", "B", "B", "B", "B", "B", "B", "B", "B", "W", "W", "W", "W", "W", "W", "W", "W", "W", "W", "W", "W", "W", "W", "W", "W", "B", "B", "B", "B", "B", "B", "B", "B", "B", "B", "B", "B", "B", "B", "B", "B", "W", "W", "W", "W", "W", "W", "W", "W", "W", "W", "W", "W", "W", "W", "W", "W", "B", "B", "B", "B", "B", "B", "B", "B", "B", "B", "B", "B", "B", "B", "B", "B", "W", "W", "W", "W", "W", "W", "W", "W"], "cartesian_positions_angstrom": [[-4.173, 2.412, -15.867], [0.851, 7.365, -15.852], [-0.174, 0.394, -15.829], [-5.17, 5.403, -15.814], [-3.178, 9.378, -15.809], [-1.173, 3.405, -15.789], [-2.174, 6.398, -15.78], [1.835, 4.397, -15.779], [-2.17, 1.389, -15.181], [-1.16, 8.403, -15.166], [-6.18, 3.386, -15.144], [-4.178, 7.394, -15.12], [0.825, 2.397, -15.115], [-3.178, 4.388, -15.118], [2.854, 6.397, -15.116], [-0.168, 5.4, -15.099], [0.361, 8.898, -14.263], [-3.647, 10.901, -14.104], [-4.713, 3.912, -14.102], [-0.718, 1.899, -14.078], [-5.687, 6.908, -14.047], [1.367, 5.863, -14.039], [-2.638, 7.891, -14.026], [-1.677, 4.908, -14.032], [-1.612, 9.915, -13.472], [-6.726, 4.908, -13.458], [2.344, 7.876, -13.45], [-2.756, 2.892, -13.415], [-0.571, 6.937, -13.409], [-3.711, 5.884, -13.36], [-4.629, 8.89, -13.354], [0.295, 3.892, -13.343], [0.205, 8.95, -11.772], [3.289, 6.604, -11.43], [0.392, 2.148, -11.414], [-3.377, 4.282, -11.389], [-4.13, 7.352, -11.364], [-0.153, 5.551, -11.323], [-5.96, 3.426, -11.128], [-5.895, 6.37, -9.755], [1.718, 6.099, -9.646], [-1.887, 5.786, -9.452], [-5.972, 4.135, -8.71], [-1.972, 8.034, -8.652], [1.916, 8.191, -8.555], [-1.934, 3.709, -8.384], [1.984, 4.166, -8.243], [3.937, 8.001, -7.253], [-3.963, 3.99, -7.131], [-0.037, 8.031, -7.14], [-3.829, 8.028, -7.079], [-0.091, 4.004, -6.888], [-0.03, 10.024, -5.663], [-4.013, 6.001, -5.684], [-3.978, 10.059, -5.698], [0.017, 1.912, -5.646], [-0.008, 6.065, -5.614], [2.004, 6.011, -4.25], [-2.004, 2.004, -4.25], [-2.004, 6.011, -4.25], [-2.004, 10.018, -4.25], [-6.011, 6.011, -4.25], [2.004, 8.014, -2.834], [-2.004, 4.007, -2.834], [-2.004, 8.014, -2.834], [-6.011, 4.007, -2.834], [-6.011, 8.014, -2.834], [-4.007, 8.014, -1.417], [0.0, 0.0, -1.417], [0.0, 4.007, -1.417], [0.0, 8.014, -1.417], [-4.007, 4.007, -1.417], [-4.007, 10.018, 0.0], [0.0, 2.004, 0.0], [0.0, 6.011, 0.0], [0.0, 10.018, 0.0], [-4.007, 6.011, 0.0], [-2.004, 6.011, 1.417], [-2.004, 10.018, 1.417], [-6.011, 6.011, 1.417], [2.004, 6.011, 1.417], [-2.004, 2.004, 1.417], [-2.004, 8.014, 2.834], [-6.011, 4.007, 2.834], [-6.011, 8.014, 2.834], [2.004, 8.014, 2.834], [-2.004, 4.007, 2.834], [0.0, 4.007, 4.25], [0.0, 8.014, 4.25], [-4.007, 4.007, 4.25], [-4.007, 8.014, 4.25], [0.0, 0.0, 4.25], [-0.085, 5.995, 5.658], [-0.009, 10.047, 5.676], [-3.91, 5.988, 5.729], [-3.941, 10.01, 5.632], [-0.042, 2.016, 5.659], [2.009, 6.098, 6.894], [-6.007, 5.878, 6.986], [-1.976, 10.117, 7.151], [-2.031, 1.955, 7.13], [-1.942, 6.014, 7.314], [-5.826, 8.024, 8.22], [1.633, 7.938, 8.366], [-6.156, 4.052, 8.553], [-1.807, 8.123, 8.67], [-1.842, 3.928, 8.731], [3.658, 7.927, 9.563], [-3.972, 8.243, 9.712], [0.422, 3.792, 9.765], [-0.795, 8.215, 11.089], [-2.494, 3.922, 11.178], [-4.464, 10.099, 11.311], [-6.61, 6.066, 11.369], [-5.241, 2.82, 11.388], [-1.697, 1.346, 11.368], [0.191, 5.55, 11.385], [-3.383, 6.618, 11.403], [1.939, 5.644, 13.34], [-2.984, 10.559, 13.347], [-5.056, 6.571, 13.365], [-0.063, 1.631, 13.367], [0.988, 8.632, 13.432], [-2.077, 7.551, 13.454], [-1.037, 4.65, 13.468], [-4.06, 3.554, 13.461], [-4.07, 8.601, 14.013], [2.992, 7.599, 14.019], [0.967, 3.611, 14.033], [-6.067, 4.589, 14.049], [-0.037, 6.642, 14.097], [-1.04, 9.555, 14.108], [-2.039, 2.628, 14.099], [-3.059, 5.566, 14.121], [-4.543, 10.105, 15.083], [-6.557, 6.101, 15.116], [0.464, 5.11, 15.122], [-1.548, 1.094, 15.122], [-3.553, 7.09, 15.131], [-5.546, 3.084, 15.134], [-0.542, 8.099, 15.142], [-2.542, 4.094, 15.163], [-5.549, 8.108, 15.77], [-7.553, 4.088, 15.775], [1.486, 7.094, 15.797], [-2.563, 9.103, 15.802], [-0.525, 3.088, 15.811], [-4.568, 5.101, 15.817], [-3.541, 2.084, 15.833], [-1.539, 6.1, 15.841], [-3.553, 7.103, 17.595], [-2.548, 4.094, 17.6], [0.463, 5.097, 17.593], [-6.554, 6.099, 17.591], [-5.554, 3.091, 17.594], [-0.541, 8.1, 17.595], [-1.541, 1.086, 17.593], [-4.551, 10.105, 17.587], [-4.552, 5.097, 18.276], [-3.547, 2.089, 18.282], [-0.542, 3.091, 18.275], [-7.555, 4.093, 18.265], [-2.548, 9.104, 18.272], [-1.545, 6.098, 18.284], [1.463, 7.098, 18.273], [-5.552, 8.102, 18.267], [-3.047, 5.599, 19.324], [-2.042, 2.59, 19.323], [0.963, 3.594, 19.318], [-6.052, 4.596, 19.318], [-1.042, 9.605, 19.322], [-0.039, 6.599, 19.322], [2.967, 7.6, 19.318], [-4.049, 8.605, 19.318], [-5.051, 6.601, 20.01], [-4.049, 3.594, 20.012], [-1.04, 4.595, 20.011], [-0.039, 1.588, 20.009], [-3.047, 10.607, 20.008], [-2.045, 7.603, 20.011], [0.963, 8.601, 20.012], [1.965, 5.598, 20.01], [-3.042, 5.597, 21.778], [-2.042, 2.592, 21.781], [0.96, 3.595, 21.778], [-6.051, 4.593, 21.781], [-1.041, 9.606, 21.783], [-0.039, 6.602, 21.782], [2.968, 7.603, 21.782], [-4.044, 8.609, 21.777], [-5.05, 6.601, 22.462], [-4.047, 3.593, 22.471], [-1.042, 4.596, 22.465], [-0.042, 1.59, 22.468], [-3.044, 10.609, 22.469], [-2.041, 7.605, 22.466], [0.961, 8.605, 22.473], [1.963, 5.601, 22.468], [-4.546, 5.095, 23.506], [-3.546, 2.092, 23.523], [-0.54, 3.091, 23.516], [-7.553, 4.098, 23.524], [-2.541, 9.107, 23.519], [-1.541, 6.102, 23.512], [1.464, 7.103, 23.517], [-5.549, 8.106, 23.502], [-3.541, 7.105, 24.187], [-2.536, 4.09, 24.198], [0.457, 5.095, 24.197], [-6.55, 6.096, 24.192], [-5.55, 3.089, 24.202], [-0.539, 8.106, 24.203], [-1.54, 1.091, 24.201], [-4.541, 10.111, 24.198]]}, "structure_relaxed_in_r2scan": {"lattice_angstrom": [[4.007, 8.015, 0.0], [-8.015, 4.007, 0.0], [-1.351, 5.75, 41.801]], "species": ["W", "W", "W", "W", "W", "W", "W", "W", "B", "B", "B", "B", "B", "B", "B", "B", "B", "B", "B", "B", "B", "B", "B", "B", "W", "W", "W", "W", "W", "W", "W", "W", "Se", "Se", "Se", "Se", "Se", "Se", "Zn", "Zn", "Zn", "Zn", "Se", "Se", "Se", "Se", "Se", "Zn", "Zn", "Zn", "Zn", "Zn", "Se", "Se", "Se", "Se", "Se", "Zn", "Zn", "Zn", "Zn", "Zn", "Se", "Se", "Se", "Se", "Se", "Zn", "Zn", "Zn", "Zn", "Zn", "Se", "Se", "Se", "Se", "Se", "Zn", "Zn", "Zn", "Zn", "Zn", "Se", "Se", "Se", "Se", "Se", "Zn", "Zn", "Zn", "Zn", "Zn", "Se", "Se", "Se", "Se", "Se", "Zn", "Zn", "Zn", "Zn", "Zn", "Se", "Se", "Se", "Se", "Se", "Zn", "Zn", "Zn", "Zn", "Zn", "Se", "Se", "Se", "Se", "Se", "Se", "W", "W", "W", "W", "W", "W", "W", "W", "B", "B", "B", "B", "B", "B", "B", "B", "B", "B", "B", "B", "B", "B", "B", "B", "W", "W", "W", "W", "W", "W", "W", "W", "W", "W", "W", "W", "W", "W", "W", "W", "B", "B", "B", "B", "B", "B", "B", "B", "B", "B", "B", "B", "B", "B", "B", "B", "W", "W", "W", "W", "W", "W", "W", "W", "W", "W", "W", "W", "W", "W", "W", "W", "B", "B", "B", "B", "B", "B", "B", "B", "B", "B", "B", "B", "B", "B", "B", "B", "W", "W", "W", "W", "W", "W", "W", "W"], "cartesian_positions_angstrom": [[-4.207, 2.371, -15.882], [0.812, 7.34, -15.864], [-0.195, 0.361, -15.859], [-5.183, 5.361, -15.843], [-3.219, 9.347, -15.838], [-1.183, 3.356, -15.827], [-2.211, 6.37, -15.814], [1.804, 4.369, -15.797], [-2.195, 1.351, -15.19], [-1.208, 8.364, -15.164], [-6.206, 3.352, -15.162], [-4.208, 7.359, -15.118], [0.814, 2.359, -15.115], [-3.195, 4.349, -15.129], [2.813, 6.366, -15.108], [-0.201, 5.371, -15.097], [0.316, 8.859, -14.288], [-3.679, 10.866, -14.126], [-4.735, 3.89, -14.122], [-0.745, 1.861, -14.108], [-5.71, 6.871, -14.063], [1.33, 5.823, -14.071], [-2.678, 7.854, -14.068], [-1.703, 4.863, -14.075], [-1.669, 9.888, -13.488], [-6.749, 4.867, -13.474], [2.331, 7.851, -13.457], [-2.76, 2.858, -13.452], [-0.645, 6.877, -13.408], [-3.725, 5.841, -13.35], [-4.651, 8.861, -13.333], [0.272, 3.832, -13.324], [0.263, 8.89, -11.853], [3.274, 6.566, -11.43], [0.413, 2.097, -11.388], [-3.295, 4.201, -11.388], [-4.088, 7.322, -11.347], [-0.238, 5.519, -11.281], [-5.817, 3.559, -11.116], [-5.871, 6.376, -9.737], [1.666, 6.109, -9.656], [-1.844, 5.911, -9.238], [-5.964, 4.134, -8.702], [-1.966, 8.15, -8.607], [1.901, 8.22, -8.586], [-1.937, 3.752, -8.404], [1.988, 4.189, -8.248], [3.911, 8.019, -7.251], [-3.965, 4.01, -7.12], [-0.009, 8.064, -7.107], [-3.843, 8.062, -7.044], [-0.082, 4.0, -6.889], [-0.021, 10.048, -5.654], [-4.009, 6.02, -5.684], [-3.98, 10.089, -5.689], [0.012, 1.923, -5.649], [-0.006, 6.073, -5.626], [2.004, 6.011, -4.25], [-2.004, 2.004, -4.25], [-2.004, 6.011, -4.25], [-2.004, 10.018, -4.25], [-6.011, 6.011, -4.25], [2.004, 8.014, -2.834], [-2.004, 4.007, -2.834], [-2.004, 8.014, -2.834], [-6.011, 4.007, -2.834], [-6.011, 8.014, -2.834], [-4.007, 8.014, -1.417], [0.0, 0.0, -1.417], [0.0, 4.007, -1.417], [0.0, 8.014, -1.417], [-4.007, 4.007, -1.417], [-4.007, 10.018, 0.0], [0.0, 2.004, 0.0], [0.0, 6.011, 0.0], [0.0, 10.018, 0.0], [-4.007, 6.011, 0.0], [-2.004, 6.011, 1.417], [-2.004, 10.018, 1.417], [-6.011, 6.011, 1.417], [2.004, 6.011, 1.417], [-2.004, 2.004, 1.417], [-2.004, 8.014, 2.834], [-6.011, 4.007, 2.834], [-6.011, 8.014, 2.834], [2.004, 8.014, 2.834], [-2.004, 4.007, 2.834], [0.0, 4.007, 4.25], [0.0, 8.014, 4.25], [-4.007, 4.007, 4.25], [-4.007, 8.014, 4.25], [0.0, 0.0, 4.25], [-0.082, 5.997, 5.655], [-0.0, 10.044, 5.673], [-3.908, 5.989, 5.723], [-3.946, 10.013, 5.638], [-0.041, 2.013, 5.662], [1.998, 6.094, 6.894], [-6.002, 5.887, 6.969], [-1.972, 10.118, 7.123], [-2.027, 1.935, 7.126], [-1.946, 6.016, 7.293], [-5.84, 8.021, 8.225], [1.658, 7.928, 8.387], [-6.132, 4.052, 8.539], [-1.806, 8.133, 8.659], [-1.862, 3.923, 8.721], [3.706, 7.914, 9.536], [-3.98, 8.252, 9.694], [0.394, 3.762, 9.756], [-0.808, 8.253, 11.018], [-2.49, 3.84, 11.128], [-4.464, 10.108, 11.302], [-6.603, 6.03, 11.349], [-5.159, 2.86, 11.36], [-1.725, 1.313, 11.363], [0.16, 5.522, 11.38], [-3.361, 6.657, 11.401], [1.923, 5.638, 13.321], [-2.976, 10.577, 13.34], [-5.044, 6.577, 13.339], [-0.072, 1.631, 13.347], [0.96, 8.639, 13.446], [-2.063, 7.569, 13.472], [-1.056, 4.638, 13.476], [-4.043, 3.574, 13.478], [-4.07, 8.607, 14.052], [2.977, 7.608, 14.052], [0.965, 3.61, 14.064], [-6.067, 4.602, 14.07], [-0.035, 6.642, 14.114], [-1.052, 9.569, 14.136], [-2.039, 2.624, 14.125], [-3.059, 5.572, 14.138], [-4.548, 10.112, 15.085], [-6.561, 6.109, 15.118], [0.455, 5.094, 15.117], [-1.558, 1.085, 15.116], [-3.553, 7.111, 15.12], [-5.542, 3.104, 15.135], [-0.55, 8.104, 15.162], [-2.547, 4.096, 15.179], [-5.55, 8.113, 15.793], [-7.557, 4.098, 15.79], [1.468, 7.085, 15.822], [-2.565, 9.123, 15.833], [-0.539, 3.08, 15.84], [-4.567, 5.122, 15.842], [-3.546, 2.088, 15.865], [-1.543, 6.103, 15.86], [-3.541, 7.108, 17.585], [-2.548, 4.101, 17.606], [0.447, 5.099, 17.583], [-6.559, 6.102, 17.581], [-5.55, 3.097, 17.59], [-0.546, 8.105, 17.6], [-1.55, 1.089, 17.588], [-4.548, 10.114, 17.576], [-4.554, 5.106, 18.28], [-3.549, 2.095, 18.288], [-0.548, 3.092, 18.281], [-7.557, 4.098, 18.267], [-2.546, 9.112, 18.279], [-1.546, 6.103, 18.289], [1.458, 7.098, 18.275], [-5.554, 8.108, 18.261], [-3.052, 5.602, 19.334], [-2.047, 2.594, 19.335], [0.96, 3.594, 19.318], [-6.06, 4.603, 19.323], [-1.048, 9.609, 19.333], [-0.04, 6.603, 19.332], [2.965, 7.601, 19.321], [-4.054, 8.612, 19.318], [-5.05, 6.608, 20.002], [-4.055, 3.597, 20.017], [-1.042, 4.6, 20.013], [-0.046, 1.591, 20.009], [-3.049, 10.61, 20.009], [-2.052, 7.604, 20.014], [0.959, 8.606, 20.015], [1.959, 5.598, 20.002], [-3.048, 5.596, 21.778], [-2.053, 2.598, 21.789], [0.956, 3.596, 21.775], [-6.054, 4.598, 21.781], [-1.04, 9.61, 21.789], [-0.044, 6.604, 21.781], [2.96, 7.606, 21.783], [-4.049, 8.61, 21.775], [-5.053, 6.602, 22.454], [-4.052, 3.595, 22.474], [-1.046, 4.596, 22.458], [-0.049, 1.589, 22.466], [-3.048, 10.614, 22.468], [-2.045, 7.608, 22.459], [0.96, 8.608, 22.476], [1.96, 5.604, 22.461], [-4.553, 5.101, 23.509], [-3.55, 2.095, 23.533], [-0.549, 3.094, 23.512], [-7.56, 4.098, 23.523], [-2.543, 9.107, 23.519], [-1.548, 6.105, 23.508], [1.462, 7.102, 23.515], [-5.554, 8.109, 23.499], [-3.552, 7.104, 24.187], [-2.542, 4.104, 24.208], [0.447, 5.1, 24.193], [-6.557, 6.107, 24.194], [-5.558, 3.097, 24.212], [-0.546, 8.098, 24.214], [-1.545, 1.091, 24.218], [-4.547, 10.107, 24.2]]}}], "notes_on_the_results": {"notes": ["in cell 1 the two interfaces together are rich in the semiconductor's anions, as the search could choose among a face's endings and add atoms; a real contact with fewer to draw on could have another barrier", "the search could add or remove atoms at the chemical potentials given, as if from a reservoir, and the interface energy includes what that gained; had the two crystals been their only source, with pure elements left over, the same cells would give 2.81 J/m², or less if those elements reacted in turn", "the calculated gap is 0.2 to 0.4 eV narrower than the measured one"]}, "run_times": ["structure search with the learned potential PET-MAD, 2 runs (191 to 214 atoms): 863 to 1,346 s each on 16 vCPUs (AMD EPYC, Intel Xeon).", "r²SCAN relaxation in our DFT code (214 atoms): 743 s on 16 vCPUs (AMD EPYC).", "r²SCAN single point in our DFT code (214 atoms): 599 s on 60 vCPUs (AMD EPYC)."]}